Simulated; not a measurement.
{"formula": "Rb2TaBr4F2", "space_group": "C2/m", "property": "Bader charges", "method": {"name": "r²SCAN+rVV10, with Bader's analysis of the density", "program": "our DFT code", "known_error": "In our tests on over 100 crystals, our DFT code's and VASP's mean charges of an element differed by 0.01 e in the median, and by about 0.3 e at most, in perchlorates, where our DFT code's match a calculation with all the electrons."}, "notes": ["A Bader charge is not an oxidation state: in a salt it's usually smaller, and in an alloy it also counts how the atoms share the space.", "Our own script averages the atoms' charges, and gives any maximum of the density on a bond between two like atoms of a non-metal or metalloid to those atoms.", "The values leave out spin–orbit coupling.", "The remaining notes are on the crystal's structure and ground state.", "Without a U, the gap in r²SCAN+rVV10 of a compound with moments on an open d shell can be several times too narrow.", "The magnetic orders were compared without spin–orbit coupling, which is strong on Ta, and can change which is lowest.", "r²SCAN+rVV10 can choose the wrong magnetic order, or give one to a crystal that really has none."], "values": {"mean_charges_e": {"Rb": 0.87, "Ta": 2.35, "Br": -0.66, "F": -0.73}, "mean_basin_volumes_Å3": {"Rb": 27.5, "Ta": 12.5, "Br": 38.2, "F": 17.8}}, "structure": {"cell": {"a": 9.266, "b": 10.496, "c": 6.953, "beta": 130.28}, "sites": [["Rb", "4g", 0, 0.2116, 0], ["Ta", "2c", 0, 0, 0.5], ["Br", "4h", 0, 0.2483, 0.5], ["Br", "4i", 0.2893, 0, 0.9797], ["F", "4i", 0.1558, 0, 0.4098]], "relaxed_in": "r²SCAN+rVV10", "starting_structure": "a calculated one, made by putting other elements into a structure from the Materials Project or the Crystallography Open Database and relaxing it with the learned potential PET-OMat"}, "ground_state": {"method": "r²SCAN+rVV10", "program": "our DFT code", "energy_above_hull_meV_per_atom": 16, "magnetic_order": "antiferromagnetic"}, "run_times": {"this_property": ["Our DFT code, r²SCAN+rVV10 single point with Bader charges (18 atoms, 72 k-points, spin-polarised): 17 s on 16 vCPUs (AMD EPYC)."]}}